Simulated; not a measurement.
{"material": "Immm Nb₃B₄(001) on P4/mbm Hf₃Si₂(100)", "family": "joints between two conductors", "design": {"substrate": "Hf3Si2", "film": "Nb3B4", "fit": 1}, "method": "One abrupt interface between two stoichiometric slabs in vacuum, at 0 K, with the film strained to the substrate. Indices are on the axes of each space group's standard setting. Each crystal was relaxed beforehand in r²SCAN+rVV10 in VASP. The learned potential PET-MAD ranked its faces and endings, and with D3 chose the arrangement, and but for magnetic metals and some other magnets set the film's thinning and inner displacements and each slab's far face, which DFT holds as they are. r²SCAN+rVV10 in our DFT code (PAW, 480 eV, dipole correction) relaxed up to 6 Å on each side of the interface, and the same atoms of each slab alone, for up to three pairs of endings. The values are those of the pair with the highest work of separation less the cost of its two cuts, which is the potential's less what the bare slabs gain in DFT.", "check_against_measurements": {"summary": "The works were compared with published values for 30 pairs. The 6 pairs of solid elements, whose values rest on estimated surface energies, were 0.27 J/m² off (root mean square), but the 24 of a metal on a carbide, nitride or boride, mostly measured as liquid drops and then raised by 28% (the median by which the solid metals' calculated surface energies exceed their liquids' measured surface tensions), were 1.3 J/m² too high on average, and their differences hardly beat predicting none (1.15 against 1.26 J/m²). The work functions of 41 faces, nearly all of elements, were 0.31 eV off, and 0.11 eV too low on average. Works between other compounds, and the distance, are unchecked. About a fifth of the library was added after this comparison: most of its magnets, ordered alloys and semimetals, every crystal of over 24 atoms, and those with Pr, Nd or a noble gas.", "properties": {"work of separation": {"bar": "missed, with an error in a change of 1.18 J/m², against a bar of 0.45 and 1.44 for predicting no change", "least_change_taken_as_resolved": "1.45 J/m²"}, "contact potential": {"bar": "missed, with an error in a change of 0.41 eV, against a bar of 0.30 and 0.82 for predicting no change", "least_change_taken_as_resolved": "0.45 eV"}}}, "warnings": ["Nothing tests how far the two crystals would react in time, or whether this interface could be grown. Other faces, endings or oxygen contents can give very different values."], "substrate": {"formula": "Hf3Si2", "space_group": "P4/mbm", "lattice_lengths_A": [6.986, 6.986, 3.644], "face": "(100)", "cells_in_the_ending": 1, "outer_planes_before_relaxing": "Hf, Si at 0.9 Å, Hf at 1.2 Å, Hf at 2.3 Å", "on_the_relaxed_bare_face": "each element's outermost atom lies at a depth of 0.0 Å for Hf and 0.8 Å for Si", "bare_work_function_eV": 3.4}, "film": {"formula": "Nb3B4", "space_group": "Immm", "lattice_lengths_A": [3.141, 3.298, 14.069], "face": "(001)", "cells_in_the_ending": 1, "outer_planes_before_relaxing": "Nb, B at 0.7 Å, B at 1.7 Å, Nb at 2.6 Å", "on_the_relaxed_bare_face": "each element's outermost atom lies at a depth of 0.0 Å for Nb and 0.7 Å for B", "note": "The lattice lengths are the unstrained crystal's, and the bare levels the strained film's.", "bare_work_function_eV": 4.14}, "fit": "5 cells of Nb₃B₄(001) on 2 of Hf₃Si₂(100), with [2-10] along [010], in 50.9 Å² and 110 atoms; the film is strained by +1.2% and −2.9% in the plane and +0.6% along its normal", "values": {"work_of_separation_J_per_m2": 4.29, "shortest_distance_across_A": 2.58, "contact_potential_eV": 0.74}, "standard_errors": {"contact_potential_eV": 0.27, "shortest_distance_across_A": 0.03}, "definitions": {"work_of_separation_J_per_m2": "The energy to part the interface into two relaxed slabs, with the film still strained.", "shortest_distance_across_A": "The shortest distance between an atom of the substrate and one of the film.", "contact_potential_eV": "The film's work function less the substrate's, on the bare faces that join.", "standard_errors": "Rough allowances for tied endings, a field in a slab, charge in r²SCAN's bands or a semimetal's gap on the k-mesh. They aren't statistical, and leave out the method's own error."}, "search": ["the learned potential PET-MAD, with D3's dispersion, relaxed 30 placings of 3 pairs of endings, and has a work of separation of 4.40 J/m² for this one", "Hf₃Si₂ ends, before relaxing and in one cell of its face, in Hf, Si at 0.9 Å, Hf at 1.2 Å, Hf at 2.3 Å", "Nb₃B₄ ends, before relaxing and in one cell of its face, in Nb, B at 0.7 Å, B at 1.7 Å, Nb at 2.6 Å"], "other_endings": ["in the same DFT with Hf₃Si₂ ending in Hf, Si at 0.3 Å, Hf at 1.2 Å, Si at 2.1 Å, which ranks 0.14 J/m² behind: contact potential +0.21 eV and work of separation 4.29 J/m², with a bare work function of 3.93 eV for Hf₃Si₂ and Nb–Si nearest across (its joined cell's furthest atom, of Si, moved 0.49 Å)", "in the same DFT with Hf₃Si₂ ending in Si, Hf at 0.3 Å, Hf at 1.4 Å, Si at 1.8 Å, which ranks 0.44 J/m² behind: contact potential −0.01 eV and work of separation 3.85 J/m², with a bare work function of 4.15 eV for Hf₃Si₂ and B–Si nearest across (its joined cell's furthest atom, of Si, moved 0.72 Å)", "another pair of endings ties with the first, in this ranking or in the potential's alone, so its values could have come first"], "bonding": "shortest distance across 2.58 Å (B–Hf, the film's atom first); contacts within 1.17 times their covalent radii and 0.7 Å of both atoms' shortest: B–Hf 3.9 per nm² at 2.58–2.62 Å, Nb–Si 5.9 per nm² at 2.60–2.78 Å, Nb–Hf 21.6 per nm² at 2.63–3.46 Å", "structure": {"cell_A": [[0.0, 6.986, 0.0], [-7.289, 0.0, 0.0], [0.0, 0.0, 40.32]], "symbols": "Si Hf Hf Si Hf Si Hf Hf Si Hf Si Hf Hf Si Hf Si Hf Hf Si Hf Si Hf Hf Si Hf Si Hf Hf Si Hf Si Hf Hf Si Hf Si Hf Hf Si Hf Nb B B Nb B B Nb Nb B B Nb B B Nb Nb B B Nb B B Nb Nb B B Nb B B Nb Nb B B Nb B B Nb Nb B B Nb B B Nb Nb B B Nb B B Nb Nb B B Nb B B Nb Nb B B Nb B B Nb Nb B B Nb B B Nb", "substrate_atoms": 40, "positions_from_the_learned_potential_A": [[-3.64, 2.73, 6.72], [-1.82, 4.6, 7.13], [-1.82, 1.24, 8.04], [-3.64, 6.12, 8.37], [-3.65, 3.49, 9.32], [-3.64, 0.86, 10.11], [-1.82, 5.78, 10.48], [-1.82, 2.26, 11.56], [-3.64, 4.36, 11.9], [-3.64, 0.0, 12.76], [-3.64, 2.63, 13.62], [-1.82, 4.7, 13.97], [-1.82, 1.22, 15.02], [-3.65, 6.12, 15.37], [-3.69, 3.51, 16.29], [-3.65, 0.91, 17.05], [-1.86, 5.68, 17.38], [-1.79, 2.37, 18.54], [-3.68, 4.34, 19.06], [-3.36, 0.22, 19.58], [-7.29, 2.73, 6.72], [-5.47, 4.6, 7.13], [-5.47, 1.24, 8.04], [-0.0, 6.12, 8.37], [-0.0, 3.49, 9.32], [-7.29, 0.86, 10.11], [-5.47, 5.78, 10.48], [-5.47, 2.26, 11.56], [0.0, 4.36, 11.9], [0.0, 0.0, 12.76], [0.0, 2.63, 13.62], [-5.47, 4.7, 13.97], [-5.47, 1.21, 15.03], [-7.28, 6.11, 15.37], [-7.25, 3.46, 16.22], [-0.01, 0.85, 17.09], [-5.43, 5.8, 17.46], [-5.52, 2.15, 18.7], [-7.19, 4.21, 18.76], [-0.19, 6.64, 19.56], [-6.11, 1.98, 33.6], [-1.01, 1.28, 32.88], [-0.28, 2.68, 31.94], [-6.84, 0.58, 31.03], [-1.74, 6.87, 30.13], [-5.38, 6.87, 29.17], [-0.28, 6.17, 28.43], [-1.01, 1.28, 26.6], [-6.11, 1.98, 25.86], [-6.84, 0.58, 24.9], [-4.64, 1.29, 23.99], [-6.84, 0.59, 23.09], [-0.29, 6.18, 22.11], [-5.39, 6.88, 21.42], [-1.74, 3.38, 33.6], [-3.92, 2.68, 32.88], [-3.19, 4.08, 31.94], [-2.47, 1.98, 31.03], [-4.65, 1.28, 30.13], [-1.01, 1.28, 29.17], [-3.19, 0.58, 28.43], [-3.92, 2.68, 26.6], [-1.74, 3.38, 25.86], [-2.46, 1.98, 24.9], [-0.27, 2.69, 24.01], [-2.49, 1.98, 23.09], [-3.19, 0.57, 22.13], [-1.02, 1.37, 21.41], [-4.65, 4.78, 33.6], [-6.84, 4.08, 32.88], [-6.11, 5.47, 31.94], [-5.38, 3.38, 31.03], [-0.28, 2.68, 30.13], [-3.92, 2.68, 29.17], [-6.11, 1.98, 28.43], [-6.84, 4.08, 26.6], [-4.65, 4.78, 25.86], [-5.38, 3.38, 24.91], [-3.2, 4.07, 24.01], [-5.38, 3.38, 23.08], [-6.1, 2.0, 22.19], [-3.9, 2.72, 21.3], [-0.28, 6.17, 33.6], [-2.47, 5.47, 32.88], [-1.74, 6.87, 31.94], [-1.01, 4.77, 31.03], [-3.19, 4.08, 30.13], [-6.84, 4.08, 29.17], [-1.74, 3.38, 28.43], [-2.46, 5.48, 26.6], [-0.28, 6.18, 25.86], [-1.01, 4.78, 24.9], [-6.12, 5.47, 23.99], [-0.98, 4.78, 23.08], [-1.73, 3.39, 22.24], [-6.83, 4.07, 21.32], [-3.19, 0.58, 33.6], [-5.38, 6.87, 32.88], [-4.65, 1.28, 31.94], [-3.92, 6.17, 31.03], [-6.11, 5.47, 30.13], [-2.47, 5.47, 29.17], [-4.65, 4.78, 28.43], [-5.38, 6.87, 26.6], [-3.19, 0.58, 25.86], [-3.92, 6.17, 24.9], [-1.74, 6.87, 23.98], [-3.91, 6.16, 23.08], [-4.67, 4.77, 22.21], [-2.45, 5.37, 21.35]], "relaxed_positions_A": [[-3.64, 2.73, 6.72], [-1.82, 4.6, 7.13], [-1.82, 1.24, 8.04], [-3.64, 6.12, 8.37], [-3.65, 3.49, 9.32], [-3.64, 0.86, 10.11], [-1.82, 5.78, 10.48], [-1.82, 2.26, 11.56], [-3.64, 4.36, 11.9], [-3.64, 0.0, 12.76], [-3.64, 2.63, 13.62], [-1.82, 4.7, 13.97], [-1.82, 1.21, 15.05], [-3.65, 6.13, 15.39], [-3.68, 3.53, 16.3], [-3.65, 0.93, 17.08], [-1.89, 5.71, 17.45], [-1.79, 2.41, 18.6], [-3.72, 4.37, 19.12], [-3.37, 0.26, 19.62], [-7.29, 2.73, 6.72], [-5.47, 4.6, 7.13], [-5.47, 1.24, 8.04], [-0.0, 6.12, 8.37], [-0.0, 3.49, 9.32], [-7.29, 0.86, 10.11], [-5.47, 5.78, 10.48], [-5.47, 2.26, 11.56], [0.0, 4.36, 11.9], [0.0, 0.0, 12.76], [0.0, 2.63, 13.62], [-5.47, 4.7, 13.97], [-5.48, 1.21, 15.06], [-7.29, 6.11, 15.4], [-7.26, 3.48, 16.25], [-0.02, 0.87, 17.12], [-5.43, 5.83, 17.49], [-5.53, 2.18, 18.77], [-7.19, 4.24, 18.79], [-0.18, 6.68, 19.59], [-6.08, 1.98, 33.67], [-0.98, 1.28, 32.95], [-0.25, 2.68, 32.01], [-6.81, 0.58, 31.1], [-1.7, 6.87, 30.2], [-5.35, 6.87, 29.24], [-0.25, 6.18, 28.5], [-0.97, 1.28, 26.67], [-6.07, 1.98, 25.91], [-6.81, 0.59, 24.95], [-4.62, 1.29, 24.05], [-6.81, 0.6, 23.14], [-0.26, 6.17, 22.15], [-5.37, 6.88, 21.47], [-1.7, 3.38, 33.67], [-3.89, 2.68, 32.95], [-3.16, 4.08, 32.01], [-2.43, 1.98, 31.1], [-4.62, 1.28, 30.2], [-0.98, 1.28, 29.24], [-3.16, 0.59, 28.5], [-3.89, 2.68, 26.67], [-1.7, 3.38, 25.91], [-2.43, 1.98, 24.95], [-0.24, 2.69, 24.07], [-2.46, 1.99, 23.12], [-3.15, 0.57, 22.17], [-0.99, 1.37, 21.45], [-4.62, 4.78, 33.67], [-6.81, 4.08, 32.95], [-6.08, 5.48, 32.01], [-5.35, 3.38, 31.1], [-0.25, 2.68, 30.2], [-3.89, 2.68, 29.24], [-6.08, 1.98, 28.5], [-6.8, 4.08, 26.67], [-4.62, 4.78, 25.91], [-5.35, 3.38, 24.96], [-3.16, 4.07, 24.07], [-5.34, 3.38, 23.12], [-6.07, 2.0, 22.24], [-3.88, 2.71, 21.35], [-0.25, 6.17, 33.67], [-2.43, 5.48, 32.95], [-1.7, 6.87, 32.01], [-0.98, 4.78, 31.1], [-3.16, 4.08, 30.2], [-6.81, 4.08, 29.24], [-1.7, 3.38, 28.5], [-2.43, 5.48, 26.67], [-0.25, 6.18, 25.91], [-0.97, 4.78, 24.95], [-6.08, 5.47, 24.06], [-0.95, 4.78, 23.1], [-1.69, 3.39, 22.26], [-6.78, 4.07, 21.34], [-3.16, 0.58, 33.67], [-5.35, 6.87, 32.95], [-4.62, 1.28, 32.01], [-3.89, 6.17, 31.1], [-6.08, 5.48, 30.2], [-2.43, 5.48, 29.24], [-4.62, 4.78, 28.5], [-5.35, 6.87, 26.67], [-3.16, 0.59, 25.91], [-3.89, 6.17, 24.95], [-1.7, 6.87, 24.04], [-3.88, 6.16, 23.12], [-4.63, 4.77, 22.25], [-2.44, 5.38, 21.36]], "largest_force_eV_per_A": 0.012}, "run_times": ["structure search with the learned potential PET-MAD and D3 (110 atoms): 185 s on 16 vCPUs (AMD EPYC).", "r²SCAN+rVV10 relaxation of a slab in our DFT code, 6 runs (40 to 110 atoms): 56 to 177 s each on 16 vCPUs (AMD EPYC, Intel Xeon).", "r²SCAN+rVV10 single point of a slab in our DFT code, 7 runs (40 to 110 atoms): 65 to 362 s each on 16 vCPUs (AMD EPYC, Intel Xeon).", "r²SCAN+rVV10 relaxation of a slab in our DFT code (70 atoms): 129 s on 16 vCPUs (AMD EPYC)."]}